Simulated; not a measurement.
{"formula": "MgP4", "space_group": "P2_1/c", "property": "large polarons", "method": {"name": "r²SCAN, by Fröhlich's model and Feynman's solution of it, from the band masses, the Born charges and the vibrations at Γ", "program": "dft", "known_error": "In our tests on six simple semiconductors and halides, the electrons' coupling lay within 20% of the value that follows from measurements in five (listed by Devreese, arXiv:cond-mat/0004497) and was half of it in CuCl (whose measured phonon we took from memory), and holes, edges of d or f bands and compounds of Pb, Bi or Po weren't tested."}, "notes": ["Masses are in electron masses, at the polar phonons' energy from each band edge, and α is the Fröhlich coupling. The model leaves out short-range forces, which can trap a carrier whatever its α.", "Here k is in the reciprocal vectors of the cell that is given."], "caution": "Some of these results are doubtful; see the notes after them.", "values": {"electron_frohlich_coupling": 0.406, "electron_polaron_binding_meV": 12, "electron_polaron_mass_m_e": 0.47, "hole_frohlich_coupling": 0.42, "hole_polaron_binding_meV": 12, "hole_polaron_mass_m_e": 0.46, "mean_longitudinal_polar_phonon_meV": 29}, "structure": {"cell": {"a": 5.175, "b": 5.104, "c": 7.56, "beta": 98.77}, "sites": [["Mg", "2a", 0, 0, 0], ["P", "4e", 0.2535, 0.2061, 0.7536], ["P", "4e", 0.3975, 0.6086, 0.0994]], "relaxed_in": "r²SCAN", "starting_structure": "a measured one from the Crystallography Open Database"}, "ground_state": {"method": "r²SCAN", "program": "dft", "energy_above_hull_meV_per_atom": 0, "magnetic_order": "none"}, "notes_on_the_results": {"notes": ["ε∞ is 9.14 and ε₀ is 12.2, and 1/ε∞ − 1/ε₀, as a mean over directions, is 0.0275. The longitudinal polar modes that screen most lie between 17 and 45 meV.", "Electrons, at a point near k = (0.12, 0, −0.21): the conductivity mass is 0.44, and α uses ⟨√m⟩² = 0.47. Summed over the polar modes, α is 0.41, and with a mean phonon of 29 meV the length √(ħ/2mω) is 16.8 Å. The polaron is bound by 11.9 meV, and its mass is 0.47. With the band's anisotropy, the coupling is taken to add to the polaron's mass as α = 0.46 would in a round band.", "Holes, at Γ: the conductivity mass is 0.42, and α uses ⟨√m⟩² = 0.45. Summed over the polar modes, α is 0.42, and with a mean phonon of 29 meV the length √(ħ/2mω) is 17.1 Å. The polaron is bound by 12.2 meV, and its mass is 0.46. By direction and band, the masses run from about 0.27 to 0.90 or more, so one mass stands for them only roughly.", "With so narrow a calculated gap, ε∞ and a light band's mass can be far off, and the polarons' values with them.", "The remaining notes are on the crystal's structure and ground state.", "At its size, the gap in r²SCAN is typically 20 to 40% too narrow, by our tests, and can be under half the real one."]}, "run_times": {"this_property": ["r²SCAN DFPT Γ-point phonons, permittivity and Born charges with their ground state (10 atoms, 120 k-points, 480-point k-mesh for the field's response in a reduced basis): 2.2 min on 16 vCPUs (AMD EPYC).", "r²SCAN single point with band energies, 2 runs (10 atoms, 120 k-points): 4 s (bands at 105 k-points) and 6 s (bands at 197 k-points) on 16 vCPUs (AMD EPYC).", "r²SCAN single point with band energies (10 atoms, 120 k-points, bands at 1 k-point): 7 s on 4 vCPUs (AMD EPYC).", "Together these used 38 vCPU-minutes."]}}